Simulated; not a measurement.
{"material": "amorphous Ti₇₉Zn₂₁ oxide", "family": "optical oxide films and glasses", "design": {"base": "Ti", "second": "Zn", "second_percent": 21, "third": null, "third_percent": 0, "fourth": null, "fourth_percent": 0}, "nominal_atomic_percent": {"O": 64.16, "Ti": 28.32, "Zn": 7.53}, "method": "One cell of this glass, which learned potentials quenched from the melt and DFT then relaxed. One cell's values scatter about the glass's. Springs kept the hot anions from pairing. So fast a quench leaves more disorder than a real glass has, and the composition may really crystallise or unmix. VASP then calculated the cells in r²SCAN+rVV10 at one k-point, without spin. A cell counts as relaxed if no force is over 0.15 eV/Å. A learned potential proposes how the ions follow a strain or a field, and directions in which it slides are pinned. That can leave one cell's modulus a fifth too high. The moduli are Voigt's averages, an upper bound. Neighbours are counted within 1.32 times the cation's usual distance to its three nearest anions, and their means are over the cations. The mean bond length averages each kind of bond's median. The formation energy is from the elements' crystals and molecules, whose runs had their own cutoff and k-meshes, with no correction. The electrons' responses are plain r²SCAN's. The spectrum is of independent electrons on a finer mesh, with the empty bands raised by HSE06's shift. Tauc's line is fitted where α is 30,000 to 200,000 per cm, and no gap is given where it ends well below the cells' lowest transitions. The index is at 633 nm, from ε∞ in a finite field, with that spectrum's dispersion.", "check_against_measurements": {"summary": "Against measurements on dense films and bulk glasses of oxides and oxynitrides, this method's mean error, and its root-mean-square error in a change, were: density 1% low and 5% (45 cases); Young's modulus 18% low and 21% (29 cases); index 1% high and 3% (34 cases); dielectric constant κ 3% low and 37% (76 cases); Tauc gap 13% low and 23% (31 cases, and 1 with no value). Over amorphous materials of all sorts, they were 1% high and 2% for 50 bond lengths, and 1% high and 13% for 53 coordination numbers. No formation energy or thermal conductivity was compared.", "properties": {"density": {"bar": "met", "least_change_taken_as_resolved": "12%"}, "Young's modulus": {"bar": "missed, with an error in a change of 21% (23% among films), against a bar of 11% and 64% for predicting no change", "least_change_taken_as_resolved": "26%"}, "refractive index": {"bar": "missed, with an error in a change of 4.1% among films, against a bar of 3.5% and 19% for predicting no change", "least_change_taken_as_resolved": "7%"}, "dielectric constant κ": {"bar": "missed, with an error in a change of 37% (45% among films), against a bar of 15% and 90% for predicting no change", "least_change_taken_as_resolved": "57%"}, "Tauc gap": {"bar": "missed, with an error in a change of 23%, against a bar of 9% and 39% for predicting no change", "least_change_taken_as_resolved": "26%"}, "mean bond length": {"bar": "missed, with an error in a change of 2.7% among films, against a bar of 2% and 22% for predicting no change", "least_change_taken_as_resolved": "4%"}, "mean coordination number": {"bar": "missed, with an error in a change of 13% (15% among films), against a bar of 10% and 69% for predicting no change", "least_change_taken_as_resolved": "17%"}}}, "atoms_in_the_cell": {"O": 63, "Ti": 28, "Zn": 7}, "density_g_per_cm3": 4.243, "youngs_modulus_gpa": 122.931, "mean_coordination": 5.4, "mean_bond_length_angstrom": 1.948, "formation_energy_ev_per_atom": -3.055, "static_dielectric_constant": 29.583, "refractive_index": 2.371, "tauc_gap_ev": 4.037, "bulk_modulus_gpa": 122.577, "shear_modulus_gpa": 46.116, "electronic_dielectric_constant": 5.297, "hse06_gap_between_levels_at_gamma_ev": 3.96, "failures": [], "structure_from_the_learned_potential": {"cubic_cell_side_angstrom": 10.285, "positions_angstrom": {"O": [[8.762, 4.385, 3.685], [8.758, 8.183, 2.609], [0.08, 2.76, 4.153], [5.946, 6.499, 7.238], [2.707, 5.863, 5.118], [4.737, 2.505, 2.982], [7.788, 4.709, 6.211], [5.462, 9.136, 9.498], [5.664, 7.818, 1.638], [9.236, 10.153, 8.009], [8.619, 2.008, 5.951], [6.393, 0.525, 6.827], [2.929, 3.061, 5.091], [5.228, 3.925, 0.395], [6.068, 0.347, 1.658], [4.136, 6.613, 10.167], [0.459, 6.298, 3.196], [7.382, 2.323, 3.225], [3.494, 0.693, 7.342], [6.083, 3.383, 8.131], [9.522, 6.267, 1.114], [3.362, 9.415, 1.539], [3.2, 7.612, 3.387], [0.581, 7.357, 8.929], [8.309, 2.376, 0.737], [4.616, 1.649, 9.6], [5.311, 7.721, 4.795], [1.031, 8.731, 3.273], [0.582, 1.899, 9.541], [2.258, 4.303, 2.777], [2.334, 8.781, 5.583], [1.916, 5.57, 7.855], [7.617, 4.608, 10.132], [8.51, 2.709, 8.452], [6.539, 6.702, 9.729], [4.842, 8.942, 7.171], [6.94, 0.995, 9.162], [4.673, 0.176, 4.5], [4.202, 4.637, 6.932], [2.127, 0.991, 3.74], [5.762, 2.623, 5.506], [9.88, 4.937, 9.101], [3.222, 7.616, 8.279], [2.508, 3.012, 8.038], [4.462, 5.748, 2.347], [0.432, 9.468, 0.6], [8.501, 8.31, 10.032], [7.068, 9.922, 4.093], [8.648, 6.693, 7.838], [8.23, 6.811, 4.583], [9.733, 9.827, 4.983], [0.004, 3.72, 1.397], [0.319, 4.336, 6.385], [9.948, 1.011, 2.544], [5.638, 5.087, 4.699], [2.177, 4.769, 0.067], [2.675, 1.991, 1.308], [0.327, 7.028, 5.956], [0.972, 1.383, 6.328], [1.56, 9.796, 8.393], [1.792, 7.031, 1.035], [7.039, 5.478, 2.22], [7.521, 8.538, 6.127]], "Ti": [[8.492, 6.182, 9.761], [8.456, 8.776, 4.41], [2.252, 6.452, 9.506], [5.789, 5.631, 0.855], [1.497, 7.23, 4.606], [6.06, 1.03, 3.275], [8.069, 1.132, 7.532], [5.335, 0.359, 8.393], [8.656, 6.056, 2.942], [4.33, 6.242, 4.158], [0.461, 1.019, 4.523], [9.097, 2.596, 2.455], [1.172, 5.151, 1.66], [2.861, 9.123, 7.228], [2.932, 2.658, 3.144], [5.134, 7.482, 8.632], [0.164, 5.901, 7.456], [5.825, 9.242, 5.535], [7.526, 6.645, 6.408], [9.189, 3.624, 5.439], [3.895, 7.672, 1.601], [0.234, 8.065, 1.864], [9.558, 3.208, 9.84], [2.572, 4.219, 6.53], [5.909, 4.101, 6.396], [10.015, 8.999, 9.216], [6.608, 2.886, 9.695], [1.616, 1.4, 7.954]], "Zn": [[6.232, 3.922, 3.317], [4.214, 0.686, 0.921], [4.114, 1.653, 5.746], [3.361, 3.227, 9.971], [6.902, 8.995, 0.704], [3.047, 9.574, 3.622], [1.037, 0.982, 1.057]]}}, "structure_relaxed_by_dft": {"cubic_cell_side_angstrom": 10.317, "positions_angstrom": {"O": [[8.786, 4.39, 3.684], [8.777, 8.218, 2.601], [0.048, 2.745, 4.188], [5.992, 6.541, 7.287], [2.704, 5.898, 5.134], [4.755, 2.508, 3.018], [7.809, 4.743, 6.196], [5.579, 9.134, 9.511], [5.66, 7.827, 1.658], [9.172, 10.188, 8.073], [8.583, 2.035, 6.0], [6.363, 0.521, 6.864], [2.928, 3.096, 5.105], [5.306, 3.895, 0.364], [6.059, 0.347, 1.662], [4.157, 6.617, 10.207], [0.452, 6.305, 3.212], [7.423, 2.304, 3.224], [3.454, 0.663, 7.251], [6.144, 3.449, 8.145], [9.567, 6.288, 1.133], [3.349, 9.424, 1.565], [3.201, 7.616, 3.395], [0.572, 7.387, 8.963], [8.385, 2.39, 0.737], [4.286, 1.447, 9.549], [5.289, 7.733, 4.854], [1.018, 8.744, 3.271], [0.65, 1.924, 9.576], [2.279, 4.338, 2.8], [2.327, 8.793, 5.58], [1.944, 5.631, 7.854], [7.784, 4.604, 10.121], [8.6, 2.699, 8.495], [6.58, 6.679, 9.812], [4.836, 8.957, 7.211], [6.842, 1.12, 9.2], [4.7, 0.151, 4.502], [4.23, 4.684, 6.916], [2.167, 0.999, 3.801], [5.771, 2.642, 5.526], [9.98, 4.976, 9.129], [3.235, 7.698, 8.385], [2.529, 3.047, 8.018], [4.467, 5.751, 2.352], [0.447, 9.498, 0.579], [8.554, 8.319, 10.076], [7.081, 9.945, 4.102], [8.683, 6.698, 7.857], [8.246, 6.837, 4.576], [9.745, 9.874, 4.989], [0.042, 3.724, 1.405], [0.301, 4.361, 6.412], [10.022, 1.016, 2.542], [5.662, 5.112, 4.687], [2.223, 4.778, 0.067], [2.684, 1.998, 1.372], [0.312, 7.056, 5.964], [0.93, 1.408, 6.362], [1.517, 9.83, 8.367], [1.797, 7.043, 1.036], [7.069, 5.463, 2.198], [7.54, 8.562, 6.129]], "Ti": [[8.564, 6.242, 9.794], [8.48, 8.808, 4.406], [2.272, 6.469, 9.535], [5.757, 5.654, 0.914], [1.483, 7.246, 4.601], [6.08, 1.021, 3.286], [8.03, 1.157, 7.573], [5.286, 0.346, 8.441], [8.687, 6.058, 2.954], [4.332, 6.261, 4.196], [0.479, 1.01, 4.537], [9.141, 2.594, 2.454], [1.199, 5.159, 1.668], [2.846, 9.143, 7.233], [2.945, 2.682, 3.175], [5.165, 7.505, 8.69], [0.178, 5.925, 7.463], [5.833, 9.268, 5.578], [7.556, 6.673, 6.425], [9.204, 3.624, 5.465], [3.881, 7.693, 1.612], [0.221, 8.094, 1.844], [9.653, 3.248, 9.861], [2.589, 4.25, 6.548], [5.927, 4.124, 6.409], [10.061, 9.044, 9.221], [6.764, 3.022, 9.716], [1.656, 1.413, 7.952]], "Zn": [[6.278, 3.91, 3.343], [4.21, 0.679, 0.971], [4.121, 1.658, 5.713], [3.371, 3.199, 10.009], [6.935, 8.988, 0.736], [3.047, 9.59, 3.643], [1.056, 0.984, 1.044]]}}, "run_times": ["melt and quench on the learned potential PET-MAD-S 1.6 (with VASP's single points, to correct its pressure), 6 runs (98 to 100 atoms): 6,895 to 12,760 s each on 4 vCPUs (AMD EPYC).", "r²SCAN+rVV10 relaxation in VASP, 6 runs (98 to 100 atoms): 2,086 to 17,630 s each on 16 vCPUs (AMD EPYC, Intel Xeon).", "r²SCAN response to a field in VASP, 4 runs (98 to 100 atoms): 967 to 3,424 s each on 16 vCPUs (AMD EPYC, Intel Xeon).", "r²SCAN+rVV10 force constants in VASP, 4 runs (98 to 100 atoms): 1,879 to 5,749 s each on 16 vCPUs (AMD EPYC, Intel Xeon).", "r²SCAN+rVV10 elastic constants in VASP, with no result: 5,291 s on 16 vCPUs (AMD EPYC).", "HSE06 levels in VASP, 4 runs (98 to 100 atoms): 270 to 951 s each on 16 vCPUs (AMD EPYC).", "r²SCAN optical spectrum in VASP, 4 runs (98 to 100 atoms): 740 to 1,263 s each on 16 vCPUs (AMD EPYC).", "r²SCAN+rVV10 elastic constants in VASP, 4 runs (98 to 100 atoms): 4,262 to 6,607 s each on 16 vCPUs (AMD EPYC)."]}